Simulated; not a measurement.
{"formula": "SnNbSe2", "space_group": "P-6m2", "property": "plasma frequency and Fermi velocity", "method": {"name": "r²SCAN", "program": "The DFT code and BoltzTraP2 26.3.1", "known_error": "In our tests on 28 metals, its plasma frequencies missed the measured ones by 13% in the median and were mostly too high, most of all in the magnets Fe and FeSn, at 1.7 and 2.6 times the measured."}, "notes": ["BoltzTraP2 interpolated the bands from 160 irreducible k-points. The sums over the Fermi surface are at 300 K, without spin–orbit coupling. The plasma frequency is Drude's, unscreened. All electrons are taken to have one mean free path λ, which isn't calculated. Correlations that make electrons heavier are left out."], "values": {"plasma_frequency_eV": 3.74, "rms_fermi_velocity_1e5_m_per_s": 6.52, "resistivity_times_mean_free_path_1e-16_ohm_m2": 27.6, "lowest_plasma_frequency_eV": 1.96, "highest_plasma_frequency_eV": 4.36, "resistivity_times_mean_free_path_along_best_axis_1e-16_ohm_m2": 21.2, "resistivity_times_mean_free_path_along_worst_axis_1e-16_ohm_m2": 71.2}, "structure": {"cell": {"a": 3.453, "c": 9.203}, "sites": [["Sn", "1a", 0, 0, 0], ["Nb", "1d", "1/3", "2/3", 0.5], ["Se", "2g", 0, 0, 0.3198]], "relaxed_in": "r²SCAN", "starting_structure": "a calculated one, made by putting other elements into a structure from the Materials Project or the Crystallography Open Database and relaxing it with the learned potential PET-OMat"}, "ground_state": {"method": "r²SCAN", "program": "dft", "energy_above_hull_meV_per_atom": 24, "magnetic_order": "none"}, "notes_on_the_results": {"notes": ["The plasma frequency is 4.36 eV in the ab plane and 1.96 along c, with a root mean square of 3.74. On their own k-mesh, these sums have 0.30 states per eV and atom at the Fermi level.", "The resistivity times λ is 21.2 × 10⁻¹⁶ Ω m² in the ab plane and 71.2 along c, with a harmonic mean of 27.6."]}, "run_times": {"this_property": ["r²SCAN single point with band energies, 3 runs (4 atoms, 720 k-points): from 17 s (bands at 72 k-points) to 32 s (bands at 320 k-points) on 4 vCPUs (Intel Xeon), summing to 68 s.", "BoltzTraP2, band interpolation and Boltzmann transport, 2 runs (4 atoms, 3 bands): 10 s (72 irreducible k-points) and 10 s (160 irreducible k-points) on 4 vCPUs (Intel Xeon).", "Together these used 5.9 vCPU-minutes."]}}